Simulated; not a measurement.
{"title": "A matched pair for the selective deposition of Mo: MoCl₅, with EtOH as the inhibitor, on Mo(110) and on AlN", "precursor": "MoCl₅ [molybdenum pentachloride]", "inhibitor": "EtOH [ethanol]", "co-reactant": "H₂ [hydrogen]", "series": ["Selective deposition: MoCl₅ [molybdenum pentachloride], after each inhibitor, on two surfaces. The first is bare Mo(110), and the second is AlN(0001), with NH₂ on three in four of the top Al atoms and NH₃ on the rest", "Selective deposition: MoCl₅ [molybdenum pentachloride], after EtOH [ethanol], on two surfaces. The first is bare Mo(110), and the second is each member in turn"], "method": "Plane-wave PAW DFT, on periodic slabs. Learned potentials quenched any glass and proposed the poses and paths, and r²SCAN+rVV10 refined the lowest, so it gives the structures, bond lengths and charges. The other functionals' energies are single points on those structures, with hybrids only where the slab has a gap. A lower pose or path may exist, and only a few sorts of first reaction were searched. On a layer those were up to three sorts at what is left of the surface, and one attack on the inhibitor.", "known_errors": "Such calculations failed our test of whether they predict a measured selectivity. A kinetic rule, which we fixed beforehand, turned their energies into a call of growth on one surface, on the other, or with no selectivity. It was right for 22 of 50 published cases (44%), where always saying “no selectivity” is right for 25. Of the 25 selective cases it got 6 and had 3 backwards, and it called 9 of the other 25 selective. Where all the functionals agreed it was right for 19 of 38. On 24 further cases it got 11, as does that same guess. This tests the slabs, the energies and that rule together, and says nothing of any one energy's accuracy. The simpler comparisons of rates that are given here weren't tested themselves, and neither they nor the methods' agreement should be read as a forecast of whether or where a film grows. Each surface is one small, ideal patch, which is taken to stay as it is. A rate is that of the most reactive site that was found, however scarce, so a face with few such sites can seem as reactive as one with many. Steps, grain boundaries, dirt, later reactions, the precursor's decomposition in the gas and the growth of nuclei are left out, so a ratio of first steps' rates isn't a film's selectivity. This method's transition states missed our check against measurements: r²SCAN+rVV10 put 18 of 19, mostly of small molecules on silicon and metals, lower against the gas than experiments do, and was off by 0.38 eV on average (76% of their mean size, or 3.7 decades in a rate at 250 °C), and rev-vdW-DF2 by 0.30 eV (59%). A second check judged r²SCAN+rVV10's mean errors by pass marks that we fixed beforehand. Its measurements are mostly of small molecules, and its desorptions mostly of weakly bound ones, near 200 K. The 55 free-energy barriers to desorption from metals were 22% off, mostly too high, which passes, but is no better than guessing one value for all (rev-vdW-DF2 was 30% off, mostly too low, and misses). Without Au and Ag r²SCAN+rVV10's error is 32%, which would miss. The 31 on bare oxides and graphite were 18% off, which passes (rev-vdW-DF2 was 29% off, and misses). The 20 prefactors of desorption were 1.5 decades off, mostly too high, which only just passes, but is no better than guessing one value for all. The 16 free-energy barriers to a first reaction on metals were 26% off, mostly too low, which misses (rev-vdW-DF2 was 26% off, mostly too low, and misses). The 14 free-energy barriers to a layer's decomposition on metals were 51% off, mostly too high, which misses, and is no better than guessing one value for all (rev-vdW-DF2 was 50% off, and misses). The worst was four times too high, in a perfect layer that left its fragments no free site, and 3 more layers gave no value. The 10 chances that a precursor reacts at a collision were 4.2 decades off, too high in 8, which misses, and is no better than guessing one value for all (rev-vdW-DF2 was 4.0 decades off, too high in 8, and misses). About half of those references are our estimates from the dose that saturates a face, whereas the calculation is for its best site. The 12 chances that H₂ or CH₄ reacts at a collision with a metal were 1.6 decades off, too high in 12, which passes (rev-vdW-DF2 was 1.0 decades off, too high in 10, and passes). The 43 full layers' densities were 27% off, which misses. On metals the outcome was right for 42 of 43 molecules that react on heating, and 18 of 27 that leave whole, which misses. Another 5 of its slowest cases hadn't ended. No rate was checked for a precursor of Mo, Ru or Hf, on a native oxide, or for any precursor on a layer.", "definitions": "Energies are electronic ones, in eV, with no zero-point term. A binding energy, a top and a reaction energy count from the surface and the molecule apart, and are negative where they lie lower. A reaction's top is its highest saddle, or what stands in for one, and its products may lie higher still. Its barrier is that top above the whole molecule's bound state, as it's given. No barrier was searched between that state and the gas or a path's start, so the desorption barrier is taken as the binding's size. A reaction's values are those of the site where its path was followed, and its product may lie lower at another. A table of the fastest reaction's rates takes each method's own fastest at each temperature. Where an earlier saddle is given, though, it does lie between the gas and the bound state, and the top is the highest after it. But on a layer each reaction's way in from the gas was followed too, and gives the top where it's the harder step. A layer's loss counts from the intact layer, with any co-reactant apart. It's that of one of the better-held molecules, so a weaker one may go sooner, and the last ones later. A method that has no value for it is given r²SCAN+rVV10's in the fates. Those and the uptakes are a freshly dosed layer's, before any co-reactant. A star marks what is bound to the surface, and ·H a molecule or ligand that has taken up a hydrogen.", "rates": {"about": "Rates are by transition-state theory, from each named method's energies on r²SCAN+rVV10's structures, with a value for each temperature. The spread is the range of the methods' logarithms. rev-vdW-DF2 and optB88-vdW are close kin, so their agreement shows little. Gases are ideal, with their translation, rigid rotation, symmetry number and spin. Calculated vibrations are r²SCAN+rVV10's harmonic ones, of the whole molecule and of the surface's light atoms that it engages. A small imaginary one counts as real, and any under 50 cm⁻¹ is raised to that. Vibrations from the clean face are r²SCAN+rVV10's harmonic ones for the same sort of state without the inhibitor, so they leave out any entropy that crowding takes. Estimated vibrations come from a rule of ours, which turns a gas's rigid motions into soft vibrations and is fitted to calculated ones, so their prefactors are only typical ones. On 919 calculated states, most of them outside that fit, it misses the free energy's thermal part by 12% on average (about 13-fold in a rate at 280 °C), and by far more with bulky ligands, so it's shifted to match a like calculated state where there is one. Every site is taken to cover 0.2 nm², to match the calculated one, to ignore its neighbours and to trap each molecule that strikes it while it's empty. Desorption follows from that by detailed balance. Where an earlier saddle lies between the gas and the bound molecule, desorption has to cross that too. “At once” marks a constant over kT/h, about 10¹³ s⁻¹, where this theory fails and no spread is given. A reaction's rate is how fast an unreacted site is converted for good, if that were its only reaction. A product can fall back until its by-product leaves, or until a further step uses it up, which is assumed to take a second. Only the time that a site spends unreacted is counted, so a rate can exceed that step's. A reaction with no barrier, whose product lies below the bound molecule, is taken straight from the gas, with no wait as that molecule, so its rate is an upper limit. A layer's group that leaves as a molecule counts as lost only once it's in the gas. An H atom that splits off an arriving molecule on a metal is assumed not to return. The rate includes the wait for a molecule, so it can't exceed the collisions, and methods that all reach that limit may still differ on the barrier. Tunnelling, other conformers and a weakly bound molecule's free gliding are left out, so the spread isn't the whole error. These are single steps on an ideal face, and not rates of growth.", "celsius": [250, 400, 550], "pressures_Pa": {"precursor": 10, "inhibitor": 100, "co-reactant": 100}}, "surfaces": {"Mo(110)": {"is": "bare Mo(110)", "work_function_eV": {"r²SCAN+rVV10": 4.74}}, "AlN": {"is": "AlN(0001), with NH₂ on three in four of the top Al atoms and NH₃ on the rest", "note": "The slab is undoped, so the field of the crystal's spontaneous polarisation isn't screened by carriers. Its lowest empty level lies at its back, which narrows its gap and can take an adsorbate's electron.", "slab's_band_edges_from_the_vacuum_eV": {"r²SCAN+rVV10": {"highest_filled": -5.23, "lowest_empty": -2.35}, "HSE06-D3(BJ)": {"highest_filled": -5.87, "lowest_empty": -2.41}}}}, "precursor_on_the_clean_surfaces": {"Mo(110)": {"cell": "1.12 nm², 64 atoms before the gas, 3×3 k-points and 510 eV", "doubts": ["Some of these results are doubtful; see the notes after them."], "whole_molecule": {"held_by": "4 bonds between its Mo and the face's Mo and 8 bonds between its Cl and the face's Mo", "shortest_distances_Å": {"its Mo to the face's Mo": 2.58, "its Cl to the face's Mo": 2.41}, "its_most_stretched_bond": "Mo–Cl, by 16%", "bader_charge_of_the_bound_molecule_e": -1.8, "binding_energy_eV": {"r²SCAN+rVV10": -6.78, "rev-vdW-DF2": -6.31, "optB88-vdW": -6.23, "spread": "0.55 eV (8%)"}, "vibrations": "calculated", "desorption": {"log10_prefactor_per_second_at_400_C": 17.4, "log10_rate_constant_per_second": {"r²SCAN+rVV10": [-46.6, -32.3, -23.3], "rev-vdW-DF2": [-42.0, -28.8, -20.4], "optB88-vdW": [-41.3, -28.2, -19.9], "spread": [5.3, 4.1, 3.4]}}}, "fastest_reaction_by_r²SCAN+rVV10_at_400_C": {"equation": "MoCl₅ → MoCl₄* + Cl*", "doubts": ["Some of these results are doubtful; see the notes after them."], "sort": "scission of its Mo–Cl bond", "bader_charge_of_the_gas's_atoms_at_its_end_e": -2.19, "reaction_energy_eV": {"r²SCAN+rVV10": -7.56, "rev-vdW-DF2": -6.98, "optB88-vdW": -6.85, "spread": "0.71 eV (9%)"}, "vibrations": "calculated", "notes_on_the_results": {"doubts": ["No barrier was found on the path to its product, so its rate is an upper limit."]}}, "notes_on_the_results": {"doubts": ["The search for poses also met a reacted state (MoCl₅ → MoCl₃* + Cl* + Cl*) at about -7.7 eV in r²SCAN+rVV10, below the bound molecule and every product on the surface that is given. No path to it is given, so the molecule may be held more firmly than these values and rates suggest."]}}, "AlN": {"cell": "1.00 nm², 144 atoms before the gas, 1×1 k-points and 510 eV", "doubts": ["Some of these results are doubtful; see the notes after them."], "whole_molecule": {"held_by": "1 bond between its Mo and the face's N and 9 hydrogen bonds between its Cl and the face's H", "shortest_distances_Å": {"its Mo to the face's N": 1.83, "its Cl to the face's H": 1.93}, "its_most_stretched_bond": "Mo–Cl, by 9%", "bader_charge_of_the_bound_molecule_e": -0.87, "binding_energy_eV": {"r²SCAN+rVV10": -1.38, "rev-vdW-DF2": -1.12, "optB88-vdW": -1.27, "HSE06-D3(BJ)": -1.76, "spread": "0.64 eV (46%)"}, "vibrations": "calculated"}, "fastest_reaction_by_r²SCAN+rVV10_at_400_C": {"equation": "N–H* + MoCl₅ → N–MoCl₄* + HCl", "doubts": ["Some of these results are doubtful; see the notes after them."], "sort": "exchange of its Cl with the face's N–H", "lengths_at_its_top_Å": {"N–H, parting": 1.05, "Mo–Cl, parting": 2.37, "Mo–N, forming": 1.94}, "top_eV": {"r²SCAN+rVV10": -0.69, "optB88-vdW": -0.65, "HSE06-D3(BJ)": -0.9}, "reaction_energy_with_the_by_product_in_the_gas_eV": {"r²SCAN+rVV10": -1.78, "rev-vdW-DF2": -1.54, "optB88-vdW": -1.69, "HSE06-D3(BJ)": -2.24, "spread": "0.70 eV (39%)"}, "desorption_barrier_of_the_by_product_eV": {"r²SCAN+rVV10": 0.43, "rev-vdW-DF2": 0.4, "optB88-vdW": 0.47, "HSE06-D3(BJ)": 0.43, "spread": "0.07 eV (16%)"}, "vibrations": "calculated", "log10_prefactor_per_second_at_400_C": 13.7, "notes_on_the_results": {"doubts": ["Its path starts from a form in which a proton has moved. The one way there that DFT traced has a saddle above the rest of its path, at about -0.19 eV in r²SCAN+rVV10. The bound molecule lies behind that too, so it counts in the rate from the gas, but not in the barrier from there. Another way might be lower."]}}, "other_reactions": [{"equation": "MoCl₅ → MoCl₄(NH)* + Cl*, with what it took from the face in brackets", "doubts": ["Some of these results are doubtful; see the notes after them."], "r²SCAN+rVV10": {"top_eV": 0.22, "reaction_energy_eV": -2.83}, "notes_on_the_results": {"doubts": ["Its reaction energy is that of a lower form of the product, to which no way was calculated."]}}], "notes_on_the_results": {"doubts": ["2 of the face's protons moved to, or well towards, another atom under the bound molecule. The binding includes that, and no barrier to it was searched for."]}}}, "inhibitor_on_the_clean_surfaces": {"Mo(110)": {"cell": "1.12 nm², 64 atoms before the gas, 3×3 k-points and 540 eV", "whole_molecule": {"held_by": "2 bonds between its O and the face's Mo", "shortest_distances_Å": {"its O to the face's Mo": 2.36}, "its_most_stretched_bond": "C–O, by 3%", "bader_charge_of_the_bound_molecule_e": -0.04, "binding_energy_eV": {"r²SCAN+rVV10": -1.08, "rev-vdW-DF2": -0.92, "optB88-vdW": -0.96, "spread": "0.16 eV (15%)"}, "vibrations": "calculated", "desorption": {"log10_prefactor_per_second_at_400_C": 16.4, "log10_rate_constant_per_second": {"r²SCAN+rVV10": [7.1, 9.2, 10.5], "rev-vdW-DF2": [8.7, 10.4, 11.5], "optB88-vdW": [8.4, 10.2, 11.3], "spread": [1.6, 1.2, 1.0]}}}, "fastest_reaction_by_r²SCAN+rVV10_at_400_C": {"equation": "EtOH → OEt* + H*, by O–H scission", "sort": "scission of its O–H bond", "lengths_at_its_top_Å": {"O–H, parting": 1.18}, "bader_charge_of_the_gas's_atoms_at_its_end_e": -1.13, "reaction_energy_eV": {"rev-vdW-DF2": -2.48, "optB88-vdW": -2.53}, "vibrations": "calculated", "log10_prefactor_per_second_at_400_C": 13.1}, "other_reactions": [{"equation": "EtOH → C₂H₅O* + H*, by C–H scission", "r²SCAN+rVV10": {"reaction_energy_eV": -1.66}}]}, "AlN": {"cell": "1.00 nm², 144 atoms before the gas, 1×1 k-points and 540 eV", "whole_molecule": {"held_by": "1 hydrogen bond between its H and the face's N", "shortest_distances_Å": {"its H to the face's N": 1.91}, "bader_charge_of_the_bound_molecule_e": -0.05, "binding_energy_eV": {"r²SCAN+rVV10": -0.48, "rev-vdW-DF2": -0.42, "optB88-vdW": -0.51, "HSE06-D3(BJ)": -0.45, "ωB97M-V": -0.46, "spread": "0.09 eV (19%)"}, "vibrations": "calculated", "desorption": {"log10_rate_constant_per_second": {"r²SCAN+rVV10": [12.6, "at once", "at once"], "rev-vdW-DF2": ["at once", "at once", "at once"], "optB88-vdW": [12.3, "at once", "at once"], "HSE06-D3(BJ)": [12.8, "at once", "at once"], "ωB97M-V": [12.8, "at once", "at once"]}}}, "fastest_reaction_by_r²SCAN+rVV10_at_400_C": {"equation": "NH₂* + EtOH → OEt* + NH₃", "doubts": ["Some of these results are doubtful; see the notes after them."], "sort": "condensation of its O–H with the face's N–H group", "lengths_at_its_top_Å": {"O–H, parting": 2.09, "H–N, forming": 1.01, "Al–O, forming": 2.1}, "reaction_energy_with_the_by_product_in_the_gas_eV": {"r²SCAN+rVV10": -0.62, "rev-vdW-DF2": -0.56, "optB88-vdW": -0.64, "HSE06-D3(BJ)": -0.53, "ωB97M-V": -0.64, "spread": "0.11 eV (18%)"}, "vibrations": "calculated and estimated", "log10_prefactor_per_second_at_400_C": 13.0, "notes_on_the_results": {"doubts": ["Its top has no imaginary vibration among the atoms that were moved, so it's very flat, or needs more of the face to move."]}}}}, "inhibitor_layers": {"Mo(110)": {"form": "a layer of C₂H₅O from EtOH, held by O–Mo bonds (EtOH → C₂H₅O* + ½ H₂)", "molecules_in_the_cell": 9, "molecules_per_nm2": 5.9, "height_Å": 4.6, "bonds_to_the_face": {"O–Mo": {"for_each_molecule": 2.9, "mean_Å": 2.21}}, "share_of_the_face_hidden_from_above": 0.95, "widest_opening_from_above_Å": 1.1, "widest_opening_with_one_missing_Å": 2.2, "energy_of_adding_the_first_eV": {"r²SCAN+rVV10": -2.02, "rev-vdW-DF2": -1.87, "optB88-vdW": -1.95, "spread": "0.15 eV (7%)"}, "loss_by_heat": {"equation": "C₂H₅O* → C₂H₅* + O*", "doubts": ["Some of these results are doubtful; see the notes after them."], "top_eV": {"r²SCAN+rVV10": 0.97, "rev-vdW-DF2": 0.91, "optB88-vdW": 0.9, "spread": "0.07 eV (7%)"}, "reaction_energy_eV": {"r²SCAN+rVV10": -0.83, "rev-vdW-DF2": -0.69, "optB88-vdW": -0.66, "spread": "0.17 eV (20%)"}, "vibrations": "calculated and estimated", "log10_rate_of_crossing_its_top_per_molecule_per_second": {"r²SCAN+rVV10": [4.6, 6.6, 7.9], "rev-vdW-DF2": [5.2, 7.1, 8.3], "optB88-vdW": [5.3, 7.2, 8.3], "spread": [0.7, 0.6, 0.4]}, "notes_on_the_results": {"doubts": ["In C₂H₅O* → C₂H₅* + O* nothing was followed to the gas. Its products were reached by no joined path, and may still lie far above their lowest places. So the molecule may decompose nearly as fast as it crosses that top.", "Its reaction energy is that of a lower form of the product, to which no way was calculated.", "The layer is crowded, in that its weakest molecule gains 1.0 eV less than a lone one in r²SCAN+rVV10. Any one molecule's loss can relieve that, so a fast loss may only thin the layer."]}}}, "AlN": {"no_layer": "No layer was built, since by r²SCAN+rVV10 the whole molecule leaves within a second even at 100 °C, and no reaction that was found would leave a lasting product within an hour at 1 kPa and up to 400 °C."}}, "precursor_on_a_full_layer": {"Mo(110)": {"note": "These take the layer as given, though r²SCAN+rVV10 doesn't show it to stay at 250 or 400 or 550 °C.", "cell": "1.54 nm², with 160 atoms in the slab and its layer, 2×2 k-points and a cutoff of 540 eV", "doubts": ["Some of these results are doubtful; see the notes after them."], "not_searched": ["No further reaction was searched, since in the learned potential the precursor reacts freely with the face itself."], "whole_molecule": {"held_by": "the charge that it has traded with the surface, with no bond or hydrogen bond, going by distances", "shortest_distances_Å": {"its Mo to an inhibitor's H": 2.81}, "height_of_its_Mo_above_the_undisturbed_layer's_highest_heavy_atom_Å": 2.4, "bader_charge_of_the_bound_molecule_e": -0.9, "binding_energy_eV": {"r²SCAN+rVV10": -2.65, "rev-vdW-DF2": -2.12, "optB88-vdW": -2.4, "spread": "0.53 eV (20%)"}, "vibrations": "estimated", "desorption": {"log10_prefactor_per_second_at_400_C": 16.8, "log10_rate_constant_per_second": {"r²SCAN+rVV10": [-7.3, -1.9, 1.5], "rev-vdW-DF2": [-2.2, 2.1, 4.8], "optB88-vdW": [-4.9, 0.0, 3.0], "spread": [5.1, 4.0, 3.3]}}}, "fastest_reaction_by_r²SCAN+rVV10_at_400_C": {"equation": "MoCl₅ → MoCl₄* + Cl*", "doubts": ["Some of these results are doubtful; see the notes after them."], "sort": "scission of its Mo–Cl bond", "reaction_energy_eV": {"r²SCAN+rVV10": -4.04, "rev-vdW-DF2": -3.32, "optB88-vdW": -3.22, "spread": "0.82 eV (20%)"}, "vibrations": "from the clean face and estimated", "notes_on_the_results": {"doubts": ["No barrier was found on the path to its product, so its rate is an upper limit.", "That nothing hinders its way from the gas is the learned potential's finding alone.", "The search moved inhibitors by up to 1.7 Å across the face, and the energies include that. No barrier to those moves was calculated, so the layer may block more than this shows.", "Other bonds changed too, or an inhibitor was pushed up, and the energies include that."]}}, "log10_rate_of_the_fastest_reaction_per_site_per_second": {"r²SCAN+rVV10": [4.1, 4.1, 4.0], "rev-vdW-DF2": [4.1, 4.1, 4.0], "optB88-vdW": [4.1, 4.1, 4.0], "spread": [0.0, 0.0, 0.0]}, "notes_on_the_results": {"doubts": ["The bound precursor is partly or wholly an ion, with no bond to the face or the layer. Such ions repel, so this binding holds only for about one to a cell, and doesn't show that they would fill the sites. No hybrid checked that transfer of charge, which semilocal functionals tend to overstate."]}}}, "precursor_on_a_layer_with_one_molecule_missing": {"Mo(110)": {"note": "These take the layer as given, though r²SCAN+rVV10 doesn't show it to stay at 250 or 400 or 550 °C.", "cell": "1.54 nm², with 152 atoms in the slab and its layer, 2×2 k-points and a cutoff of 540 eV", "doubts": ["Some of these results are doubtful; see the notes after them."], "whole_molecule": {"held_by": "bonding of its Mo to the face's Mo and bonding of its Cl to the face's Mo", "shortest_distances_Å": {"its Mo to the face's Mo": 2.56}, "height_of_its_Mo_above_the_undisturbed_layer's_highest_heavy_atom_Å": -1.9, "bader_charge_of_the_bound_molecule_e": -2.31, "binding_energy_eV": {"r²SCAN+rVV10": -5.56, "rev-vdW-DF2": -4.86, "optB88-vdW": -4.8, "spread": "0.76 eV (14%)"}, "vibrations": "estimated", "desorption": {"log10_prefactor_per_second_at_400_C": 18.1, "log10_rate_constant_per_second": {"r²SCAN+rVV10": [-34.2, -22.5], "rev-vdW-DF2": [-27.4, -17.3, -10.9], "optB88-vdW": [-26.9, -16.9, -10.5]}}}, "reactions": "No further reaction was searched, since in the learned potential the precursor reacts freely with the face itself. The products of scission of its Mo–Cl bond didn't keep their bonds as DFT relaxed them.", "notes_on_the_results": {"doubts": ["The search met a form of the layer that lies 0.16 eV below the one that it was given, and its energies count from that.", "The search moved inhibitors by up to 2.3 Å across the face, and the energies include that. No barrier to those moves was calculated, so the layer may block more than this shows."]}}}, "comparison": {"about": "These are calculated steps on ideal slabs, and no forecast of whether or where a film grows, even where the methods agree. A rule that we built on such steps called 22 of 50 published cases of selective deposition rightly (44%), where always saying “no selectivity” gets 25. What follows comes from the same states as the rates above. The precursor's uptake is how often an empty site gains it for at least a second. Where the bound molecule stays that long, every collision is assumed to count, less any that a calculated saddle before that state turns back. Otherwise it's the collisions times the chance of its likeliest reaction that leaves its central atom there. It has a range where a product can fall back or carry that atom off, or where the whole molecule, if it ignored its neighbours, would fill most sites but leaves within a second, as the further step that uses that state up takes a second or no time. Where r²SCAN+rVV10 has a by-product leave within that second, its calculated exit is the further step, and gives no range. By our own criterion the inhibitor stays where a lone molecule takes the layer's form within 100 s at 100 Pa, and then can't return to the gas within a second. A form that loses an H to a metal, or an acidic one to a bare metallic nitride's N or a metal's adsorbed O (whose hop to the metal is assumed), stays instead unless it's over 0.2 eV uphill in free energy, with that H adsorbed or gone as H₂ at 0.1 Pa, and always where we lack the H's energy. The layer is then taken to be complete, unless heat removes one of its molecules, or takes one over the top of a scission on a metal (other than a β hydrogen's), within a second, which may only thin it, and the precursor then has no rate. Nor has it where a form that wouldn't last crosses such a top, or loses one of two fragments other than H, sooner than it returns to the gas. Otherwise, where no form stays the surface is taken to be clean, though a few molecules may still break there, and where only another form does, whose layer wasn't calculated, the precursor has no rate. A layer is full by our own cut-off on what a further molecule gains, and a missing molecule's site is as it was before the inhibitor came. Further bonds, cross-links and reactions of a molecule's leftover ligands are left out, and only a few sorts of loss were searched. A form that has given off a by-product is assumed not to return, though on a hydroxylated oxide it might, by taking a neighbouring OH's proton.", "the_inhibitor's_fate": {"Mo(110)": {"r²SCAN+rVV10": ["thins or decomposes", "thins or decomposes", "thins or decomposes"], "rev-vdW-DF2": ["thins or decomposes", "thins or decomposes", "thins or decomposes"], "optB88-vdW": ["thins or decomposes", "thins or decomposes", "thins or decomposes"]}, "AlN": {"r²SCAN+rVV10": ["reacts too slowly to stay", "reacts too slowly to stay", "reacts too slowly to stay"], "rev-vdW-DF2": ["reacts too slowly to stay", "reacts too slowly to stay", "reacts too slowly to stay"], "optB88-vdW": ["reacts too slowly to stay", "reacts too slowly to stay", "reacts too slowly to stay"], "HSE06-D3(BJ)": ["reacts too slowly to stay", "reacts too slowly to stay", "reacts too slowly to stay"], "ωB97M-V": ["reacts too slowly to stay", "reacts too slowly to stay", "reacts too slowly to stay"]}}, "log10_of_the_precursor's_uptake_on_Mo(110)_over_that_on_AlN": {"without the inhibitor": {"r²SCAN+rVV10": [3.8], "rev-vdW-DF2": [4.6, 4.7, 4.7], "optB88-vdW": [2.9, 3.4]}}, "at_400_C": {"the inhibitor": "By r²SCAN+rVV10, on Mo(110) the inhibitor thins or decomposes, and on AlN it reacts too slowly to stay. On Mo(110) heat breaks up a better-held molecule of the layer in very roughly 10^-7 s (C₂H₅O* → C₂H₅* + O*, -0.8 eV), though its fragments may rejoin. What that leaves can differ from the calculated gap.", "without the inhibitor": "By r²SCAN+rVV10, on Mo(110) the precursor binds by 6.8 eV and stays, and is assumed to be taken up at every collision, which is an upper limit, as any barrier on its way in is left out. On AlN the precursor is taken up by reacting (N–H* + MoCl₅ → N–MoCl₄* + HCl), at about 10^1 s⁻¹. On AlN that reaction may have an easier way than the one that is given, so the rate may be too low. Its calculated uptake is at least tenfold faster on Mo(110) by all 3 methods. It's over 1 s⁻¹ on both by r²SCAN+rVV10 and optB88-vdW."}}, "run_times": {"about": "Measured hours of all the calculations that this pair draws on, most of which other records share. A card is a GPU.", "programs": ["dft", "dft", "PET-MAD-S 1.6.0", "simple-dftd3 1.7"], "r²SCAN+rVV10": {"core_hours": 1396.41}, "rev-vdW-DF2": {"core_hours": 134.31}, "optB88-vdW": {"core_hours": 136.71}, "HSE06-D3(BJ)": {"core_hours": 1.96, "card_hours": 0.09}, "ωB97M-V": {"core_hours": 0.31, "card_hours": 0.04}, "searches, and other runs": {"core_hours": 510.28, "card_hours": 0.22}}}